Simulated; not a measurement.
{"formula": "C8H13NO3S", "space_group": "P2_1", "property": "relaxed structure and formation energy", "method": {"name": "r²SCAN+rVV10", "program": "dft", "known_error": "On molecular and organic crystals with hydrogen in our tests, none with a Hubbard U, it put 14 formation energies 0.1 eV per atom below their measured enthalpies, and made volumes 5% too small, on average. Its competing phases and elements may have used any of our builds. Put on one zero, their energies agreed within 0.13 meV per atom in nine of ten, but about one magnetic run in fifty ended in another state."}, "notes": ["The hull is built from a list of measured and predicted phases of these elements, in the same method. Most of those were relaxed by a learned potential and then loosely by DFT, which in a few left the potential's cell as it was.", "The formation energy leaves out zero-point energy, which matters with so much hydrogen, and in our tests those of compounds rich in N–H bonds lay 0.06 to 0.19 eV per atom below their measured enthalpies.", "The cohesive energy is relative to free atoms, and not to free molecules.", "An organic compound can lie far above the hull and still keep, since its bonds change only over high barriers.", "The groups are judged by their atoms' distances, and leave out bonds to metals.", "A label such as C1 counts that element's sites, in the structure's order.", "The formation energy is relative to graphite, H₂ molecules, O₂ molecules, N₂ molecules and orthorhombic S₈.", "Our list of phases has no other structure of this formula, so none was compared.", "In a crystal of molecules, the gap in r²SCAN+rVV10 was typically 35 to 45% narrower than by G₀W₀ in our tests."], "values": {"formation_energy_eV_per_atom": -0.329, "energy_above_hull_meV_per_atom": 159, "cohesive_energy_eV_per_atom": 4.5, "band_gap_eV": 4.11, "gap_is_direct": false, "least_direct_gap_eV": 4.13, "density_g_per_cm3": 1.41, "volume_Å3_per_atom": 9.23, "magnetic_order": "none", "covalent_groups_of_non_metals_per_formula_unit": {"C8H13NO3S": 1}, "dimensions_of_bonding": 0, "is_polar": true, "nearest_neighbours_Å": {"H–N": 1.02, "C–H": 1.09, "C–O": 1.2, "C–S": 1.79}, "neighbours": {"C1": "2 H at 1.09 Å (112° apart), 1 C at 1.55 Å and 1 S at 1.83 Å (C–C–S 92°)", "C2": "1 H at 1.10 Å, 1 N at 1.42 Å and 2 C at 1.53 and 1.55 Å", "C3": "1 O at 1.20 Å, 1 C at 1.53 Å (O–C–C 133°) and 1 S at 1.79 Å", "C4": "2 O at 1.23 and 1.33 Å and 1 N at 1.36 Å", "C5, C7 and C8": "3 H at 1.09 Å and 1 C at 1.52 Å", "C6": "1 O at 1.48 Å and 3 C at 1.52 Å", "H1, H2, H3, H4, H6, H7, H8, H9, H10, H11, H12 and H13": "1 C at 1.09 to 1.10 Å", "H5": "1 N at 1.02 Å, facing 1 O at 1.87 Å (N–H···O 157°)", "O1": "2 C at 1.33 and 1.48 Å (121° apart)", "O2 and O3": "1 C at 1.20 to 1.23 Å", "N": "1 H at 1.02 Å and 2 C at 1.36 and 1.42 Å (C–N–C 120°)", "S": "2 C at 1.79 and 1.83 Å (77° apart)"}, "lowest_mixture_of_other_formulas": [{"formula": "H2O", "space_group": "R-3", "share_of_atoms": 0.346, "formation_energy_eV_per_atom": -1.067, "structure_is_from": "the Materials Project"}, {"formula": "C", "share_of_atoms": 0.279}, {"formula": "(NH4)2S", "space_group": "Fm-3m", "share_of_atoms": 0.159, "formation_energy_eV_per_atom": -0.377, "structure_is_from": "OQMD"}, {"formula": "CH4", "space_group": "I-43m", "share_of_atoms": 0.144, "formation_energy_eV_per_atom": -0.258, "structure_is_from": "the Materials Project"}, {"formula": "(NH4)2S5", "space_group": "P2_1/c", "share_of_atoms": 0.072, "formation_energy_eV_per_atom": -0.3, "structure_is_from": "the Materials Project"}], "energy_above_that_mixture_meV_per_atom": 159}, "structure": {"cell": {"a": 5.041, "b": 17.544, "c": 5.69, "beta": 107.53}, "sites": [["C", "2a", 0.0595, 0, 0.157], ["C", "2a", 0.1032, 0.0101, 0.8998], ["C", "2a", 0.135, 0.4567, 0.2315], ["C", "2a", 0.1394, 0.6243, 0.2789], ["C", "2a", 0.2116, 0.7991, 0.6301], ["C", "2a", 0.3448, 0.7377, 0.5152], ["C", "2a", 0.4418, 0.193, 0.2867], ["C", "2a", 0.4586, 0.7726, 0.3217], ["H", "2a", 0.0536, 0.5471, 0.7939], ["H", "2a", 0.057, 0.8305, 0.4879], ["H", "2a", 0.1116, 0.7742, 0.7575], ["H", "2a", 0.2452, 0.9854, 0.3065], ["H", "2a", 0.2729, 0.1024, 0.7551], ["H", "2a", 0.2987, 0.9824, 0.9017], ["H", "2a", 0.2886, 0.7979, 0.1758], ["H", "2a", 0.2912, 0.2326, 0.1704], ["H", "2a", 0.3299, 0.152, 0.365], ["H", "2a", 0.3712, 0.839, 0.7315], ["H", "2a", 0.3992, 0.3185, 0.5936], ["H", "2a", 0.4312, 0.2315, 0.7573], ["H", "2a", 0.4562, 0.6631, 0.8308], ["O", "2a", 0.1054, 0.6874, 0.3969], ["O", "2a", 0.2552, 0.4449, 0.4444], ["O", "2a", 0.3536, 0.603, 0.2387], ["N", "2a", 0.1008, 0.084, 0.7958], ["S", "2a", 0.1759, 0.4191, 0.9521]], "relaxed_in": "r²SCAN+rVV10", "before_relaxation": {"source": "a measured one from the Crystallography Open Database", "space_group": "P2_1", "cell": {"a": 5.121, "b": 18.002, "c": 5.883, "beta": 109.07}, "sites": [["C", "2a", 0.0485, 0, 0.1363], ["C", "2a", 0.0838, 0.0071, 0.8892], ["C", "2a", 0.1453, 0.4533, 0.2391], ["C", "2a", 0.1489, 0.6193, 0.2907], ["C", "2a", 0.2177, 0.7933, 0.6076], ["C", "2a", 0.3511, 0.7332, 0.5025], ["C", "2a", 0.4223, 0.1934, 0.3009], ["C", "2a", 0.4438, 0.7657, 0.3057], ["H", "2a", 0.0427, 0.5435, 0.8191], ["H", "2a", 0.0695, 0.8171, 0.4783], ["H", "2a", 0.1406, 0.7712, 0.7241], ["H", "2a", 0.2221, 0.9877, 0.2664], ["H", "2a", 0.2365, 0.1032, 0.7398], ["H", "2a", 0.2626, 0.9825, 0.9002], ["H", "2a", 0.2821, 0.782, 0.1727], ["H", "2a", 0.2825, 0.2295, 0.2129], ["H", "2a", 0.336, 0.1558, 0.3736], ["H", "2a", 0.3567, 0.8305, 0.6883], ["H", "2a", 0.435, 0.3083, 0.6314], ["H", "2a", 0.4554, 0.2279, 0.7524], ["H", "2a", 0.4975, 0.6694, 0.8104], ["O", "2a", 0.1167, 0.6807, 0.3983], ["O", "2a", 0.2608, 0.4395, 0.4439], ["O", "2a", 0.3629, 0.5987, 0.2521], ["N", "2a", 0.086, 0.0793, 0.7836], ["S", "2a", 0.1825, 0.4201, 0.9663]]}}, "measured": ["Measured at 185 K: a = 5.121 Å, b = 18.002 Å, c = 5.883 Å and β = 109.07° (Aubry et al., Organic & biomolecular chemistry, 2011; COD 7152013). The relaxed volume is 6.4% smaller. In the measured cell, the relaxed fractional coordinates put every atom but H within 0.17 Å of its measured place, and every H within 0.33 Å. A measured place of H is often rough, above all where it was found with X-rays, which hardly see H and put it too near the atom that it is bonded to."], "notes_on_the_results": {"notes": ["DFT reaches this structure both by itself and after a learned potential has taken the relaxation's first steps. No distortion of lower symmetry was looked for, except any that an order of spins or orbitals brings, so the crystal may be unstable against one.", "Its volume ends 6% smaller than in the measured structure from which it began. The calculation leaves out thermal and zero-point expansion.", "The strongest bonds, judged by their lengths, form separate C₈H₁₃O₃NS groups, and the shortest contact between those is H–O at 1.87 Å. Between atoms other than H it is O–N at 2.83 Å.", "No moments survive from a start with parallel spins.", "The band gap is indirect, from a point near k = (0.21, 0, 0.03) to the zone-boundary point k = (0.5, 0, 0). The least direct gap lies at the zone-boundary point k = (0.5, 0, 0). Here k is in the reciprocal axes of the conventional cell."]}, "run_times": {"relaxation_and_ground_state": ["The learned potential PET-MAD, first guess at the structure, which DFT may not use (52 atoms): 29 s on 4 vCPUs (Intel Xeon).", "r²SCAN+rVV10 single point, 2 runs (52 atoms, 20 k-points, spin-polarised): 16 to 28 s each on 16 vCPUs (Intel Xeon).", "r²SCAN+rVV10 relaxation, 4 runs (52 atoms): from 11 s (12 k-points, 6 steps) to 52 s (20 k-points, 13 steps) on 16 vCPUs (Intel Xeon), summing to 2.2 min.", "r²SCAN+rVV10 single point with band energies, 3 runs (52 atoms, 24 k-points): from 12 s (bands at 10 k-points) to 22 s (bands at 57 k-points) on 16 vCPUs, summing to 47 s.", "Together these used 62 vCPU-minutes."]}}